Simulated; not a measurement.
{"formula": "ZnGa2Se2S2", "space_group": "P1", "property": "Bader charges", "method": {"name": "r²SCAN, with Bader's analysis of the density", "program": "our DFT code", "known_error": "In our tests on over 100 crystals, our DFT code's and VASP's mean charges of an element differed by 0.01 e in the median, and by about 0.3 e at most, in perchlorates, where our DFT code's match a calculation with all the electrons."}, "notes": ["A Bader charge is not an oxidation state: in a salt it's usually smaller, and in an alloy it also counts how the atoms share the space.", "Our own script averages the atoms' charges, and gives any maximum of the density on a bond between two like atoms of a non-metal or metalloid to those atoms.", "The remaining notes are on the crystal's structure and ground state.", "The gap in r²SCAN is typically 20 to 30% too narrow, by our tests."], "values": {"mean_charges_e": {"Zn": 0.89, "Ga": 1.2, "Se": -0.74, "S": -0.91}, "mean_basin_volumes_Å3": {"Zn": 14.0, "Ga": 13.5, "Se": 30.7, "S": 27.9}}, "structure": {"cell": {"a": 5.427, "b": 5.458, "c": 6.532, "alpha": 113.81, "beta": 114.32, "gamma": 90.05}, "sites": [["Zn", "1a", 0, 0, 0], ["Ga", "1a", 0.2604, 0.7597, 0.4988], ["Ga", "1a", 0.4989, 0.518, 0.9976], ["Se", "1a", 0.1065, 0.1421, 0.7287], ["Se", "1a", 0.8692, 0.3859, 0.269], ["S", "1a", 0.3841, 0.8827, 0.2522], ["S", "1a", 0.6221, 0.63, 0.745]], "relaxed_in": "r²SCAN", "starting_structure": "a calculated one from the Open Quantum Materials Database"}, "ground_state": {"method": "r²SCAN", "program": "our DFT code", "energy_above_hull_meV_per_atom": 5, "magnetic_order": "none"}, "run_times": {"this_property": ["Our DFT code, r²SCAN single point with Bader charges (7 atoms, 294 k-points): 13 s on 16 vCPUs (AMD EPYC)."]}}